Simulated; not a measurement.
{"formula": "ScPdSi2", "space_group": "Cmcm", "property": "plasma frequency and Fermi velocity", "method": {"name": "r²SCAN", "program": "The DFT code and BoltzTraP2 26.3.1", "known_error": "In our tests on 28 metals, its plasma frequencies missed the measured ones by 13% in the median and were mostly too high, most of all in the magnets Fe and FeSn, at 1.7 and 2.6 times the measured."}, "notes": ["BoltzTraP2 interpolated the bands from 1770 irreducible k-points. The sums over the Fermi surface are at 300 K, without spin–orbit coupling. The plasma frequency is Drude's, unscreened. All electrons are taken to have one mean free path λ, which isn't calculated. Correlations that make electrons heavier are left out."], "structure": {"cell": {"a": 3.784, "b": 18.208, "c": 3.813}, "sites": [["Sc", "4c", 0, 0.0873, 0.25], ["Pd", "4c", 0, 0.3344, 0.25], ["Si", "4c", 0, 0.4631, 0.25], ["Si", "4c", 0, 0.7498, 0.25]], "relaxed_in": "r²SCAN", "starting_structure": "a calculated one from the Open Quantum Materials Database"}, "values": {"plasma_frequency_eV": 4.34, "rms_fermi_velocity_1e5_m_per_s": 6.11, "resistivity_times_mean_free_path_1e-16_ohm_m2": 16.8, "lowest_plasma_frequency_eV": 2.68, "highest_plasma_frequency_eV": 5.14, "resistivity_times_mean_free_path_along_best_axis_1e-16_ohm_m2": 12.0, "resistivity_times_mean_free_path_along_worst_axis_1e-16_ohm_m2": 38.6}, "ground_state": {"method": "r²SCAN", "program": "dft", "energy_above_hull_meV_per_atom": 69, "magnetic_order": "none"}, "notes_on_the_results": {"notes": ["The plasma frequency is 5.14 eV along a, 4.77 along c and 2.68 along b, with a root mean square of 4.34. On their own k-mesh, these sums have 0.32 states per eV and atom at the Fermi level.", "The resistivity times λ is 12.0 × 10⁻¹⁶ Ω m² along a, 14.6 along c and 38.6 along b, with a harmonic mean of 16.8."]}, "run_times": {"this_property": ["r²SCAN single point with band energies (8 atoms, 384 k-points, bands at 108 k-points): 16 s on 4 vCPUs (AMD EPYC).", "r²SCAN single point with band energies, 6 runs (8 atoms, 384 k-points): from 7 s (bands at 320 k-points) to 20 s (bands at 1,770 k-points) on 16 vCPUs (AMD EPYC), summing to 70 s.", "BoltzTraP2, band interpolation and Boltzmann transport, 4 runs (8 atoms, 4 bands): from 5 s (108 irreducible k-points) to 17 s (1,770 irreducible k-points) on 4 vCPUs (AMD EPYC), summing to 32 s.", "Together these used 22 vCPU-minutes."]}}